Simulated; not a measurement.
{"formula": "Mg3ZnO4", "space_group": "Pm-3m", "property": "point defect", "of": {"defect": "Mg vacancy"}, "method": {"name": "r²SCAN supercell at one k-point, searched from several starting structures in PBEsol, corrected for its size, and set against HSE06's band edges", "program": "VASP 6.6.1, with our DFT code for the band edges and the permittivity, and pydefect 0.10.1 for the correction", "known_error": "This sort of defect wasn't checked systematically, but donors' levels deeper than 0.1 eV were 0.4 eV from measured ones on average, and anion vacancies' 0.6 eV, and localised holes were up to 0.8 eV too deep; formation energies were 0.5 eV off for Schottky and Frenkel pairs, nearly all in halides, and a like calculation of neutral oxygen vacancies was 0.8 eV off."}, "notes": ["At a charge of 0 or above, the vacancy's holes can bond the anions around it in many ways. So further starting structures brought those anions together, or moved one towards the empty site. The most promising new structures, if any, were also relaxed in r²SCAN, and count where it finds them clearly lower. A still lower one isn't ruled out.", "The remaining notes are on the crystal's structure and ground state.", "The gap in r²SCAN is typically 20 to 30% too narrow, by our tests."], "caution": "Some of these results are doubtful; see the notes after them.", "structure": {"cell": {"a": 4.223}, "sites": [["Mg", "3c", 0, 0.5, 0.5], ["Zn", "1a", 0, 0, 0], ["O", "1b", 0.5, 0.5, 0.5], ["O", "3d", 0.5, 0, 0]], "relaxed_in": "r²SCAN", "starting_structure": "a calculated one from the Materials Project"}, "values": {"host_band_gap_eV": 4.2, "stable_charges": [0, -1, -2], "further_charges_may_be_stable": true, "transition_levels": [{"charges": "0/-1", "above_valence_band_eV": null, "below_conduction_band_eV": null}, {"charges": "-1/-2", "above_valence_band_eV": 0.58, "below_conduction_band_eV": 3.62, "kind": "hole localised at the defect"}], "formation_energy_with_fermi_level_at_valence_band_top_eV": {"0": null, "-1": 4.21, "-2": 4.79}, "formation_energy_with_fermi_level_in_mid_gap_eV": 0.59, "growth_for_these_energies": {"favours_the_defect": "most", "chemical_potentials_from_elements_at_0_K_eV": {"Mg": -4.85}, "in_equilibrium_with": ["the phases into which the crystal would decompose, in its place", "O₂ gas at 1000 K and 1 bar", "solid MgO from the Materials Project"]}, "opposite_growth": {"chemical_potentials_from_elements_at_0_K_eV": {"Mg": -2.67}, "in_equilibrium_with": ["the phases into which the crystal would decompose, in its place", "elemental Zn", "solid MgO from the Materials Project", "solid ZnO from the Materials Project"], "adds_to_formation_energy_eV": 2.17}, "unpaired_electrons": {"-1": 1, "-2": 0}, "capture_of_a_carrier": {"charge_before": -1, "captures": "electron", "zero_phonon_line_eV": 3.62, "relaxation_energy_eV": 1.26, "mean_phonon_energy_meV": 64, "huang_rhys_factor": 19.8, "classical_barrier_to_nonradiative_capture_eV": 1.1, "emission_peak_if_radiative_eV": 2.36, "emission_width_at_300_K_eV": 0.73}}, "ground_state": {"method": "r²SCAN", "program": "our DFT code", "energy_above_hull_meV_per_atom": 22, "magnetic_order": "none"}, "notes_on_the_results": {"notes": ["Charges from +2 to −2 were calculated, in a supercell of 96 atoms whose images lie 10.3 Å apart. There, at one mean-value k-point, away from Γ, VASP relaxed 26 defect structures with PBEsol, and then, with r²SCAN, the best at each charge that the defect held. A relaxation stops, often at its first step in the second functional, once it is predicted to gain under 4 meV more in the first or 8 meV in the second, and that gain is counted. One that runs out of steps may have up to 50 meV left. The size correction (after Kumagai and Oba) uses a static permittivity of 12.3.", "Aligned by the mean electrostatic potential, HSE06's valence-band top lies 0.97 eV below r²SCAN's, and its conduction-band bottom 0.21 eV above r²SCAN's, whose gap is 3.02 eV with the supercell's settings. Unless it is said below, a deep level stays put while those edges move, so its depth changes by that edge's shift.", "The level (0/−1) isn't given: a further hole may well be held like the one before it, but this method can't show how deeply. At the level (−1/−2) the hole is localised on a single O (one with 5 Mg neighbours). Its energy is taken from the orbital that it empties, in the distorted cell with that orbital filled, since r²SCAN would spread it out, and moves with the valence-band top from r²SCAN to HSE06. It isn't known whether the defect can turn positive.", "At a charge of −2, its 6 nearest O (at first 2.11 Å away) move about 0.15 Å outwards. At a charge of −1 the defect has the localised hole. 78% of its orbital is on one O. The O's 5 bonds to Mg, of 1.99 to 2.06 Å, lengthen by between 0.09 and 0.20 Å.", "These energies put the crystal 22 meV per atom above its competing phases of other formulas, which is within the functional's error, so it is taken as level with them, which narrows the chemical potentials' range or fixes them.", "At a charge of −1 the defect can capture an electron from the conduction-band bottom, which frees 3.62 eV. The atoms then move, by 1.4 amu^½ Å in mass-weighted distance, and give 1.26 eV to phonons, so the emission peaks at 2.36 eV. Of that relaxation, 0.43 eV is the correction for the cell's size, mostly for the ions' polarisation beyond it. The motion and its forces are only those within the cell. By the forces that set off that motion, the phonons' mean energy is 64 meV, and so the Huang–Rhys factor is 20. That makes the band 0.67 eV wide at half its height in the cold, and 0.73 eV at 300 K. The two states' parabolas cross 1.1 eV up, which is the classical barrier to capture without light. Any error in HSE06's gap passes into these energies. Stiff modes rule the phonons' mean energy, so the Huang–Rhys factor is a lower bound. In our tests in GaN, this method's emission peaks were 0.15 to 0.9 eV too low.", "These numbers aren't settled, and are only for information. With the Fermi level at the valence-band top, the formation energy came out at 4.12 eV or less at a charge of 0. A bound isn't a run's energy, but that of the next charge with a weakly bound carrier added.", "With the Fermi level at the valence-band top, the formation energy is 5.35 eV at a charge of +2. By these runs that charge is never stable, and in a larger cell the defect may not keep it.", "O₂ is taken as no richer than at 1000 K and 1 bar, and all else is at 0 K. With the Fermi level less than 1.81 eV below the conduction-band bottom its energy is below zero, so it would form until it had pushed the Fermi level back.", "HSE06 often makes so wide a gap too narrow, by a few tenths of an eV or, in the widest, by over 2 eV, so levels may lie further from one edge or both than is given, and one just inside the true gap may be missed. The edges' error also passes into the formation energies of charged states, and of those with a shallow or localised carrier."]}, "run_times": {"this_property": ["Our DFT code, r²SCAN single point (8 atoms, 128 k-points): 4 s on 4 vCPUs (AMD EPYC).", "Our DFT code, HSE06 single point with band energies (8 atoms, 5×5×5 k-mesh, bands at 1 k-point): 11 s on 16 vCPUs (AMD EPYC).", "Our DFT code, r²SCAN single point with band energies (8 atoms, 256 k-points, bands at 4 k-points): 3 s on 4 vCPUs (Intel Xeon 6975P-C).", "Our DFT code, r²SCAN DFPT Γ-point phonons, permittivity and Born charges with their ground state (8 atoms, 128 k-points, further k-points of its own for the field's response): 25 s on 4 vCPUs (Intel Xeon 6975P-C).", "pydefect, finite-size charge corrections, 23 runs: 2 to 3 s each on 4 vCPUs, summing to 55 s.", "Its runs, timed or not, include those on the perfect crystal, and any on an element, but not those behind its hull of competing phases."]}}